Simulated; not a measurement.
{"formula": "CoPdZn2", "space_group": "P4/mmm", "property": "electric field gradients and quadrupole couplings", "method": {"name": "r²SCAN", "program": "our DFT code", "known_error": "In our tests on 74 crystals, none a known magnet or with a U, 83 quadrupole couplings lay typically 10% from the measured ones, but small ones can be far off, and in four salts with nearly degenerate d orbitals Fe's Mössbauer splittings were mostly 1.6 to 3 times too large."}, "notes": ["The gradients are for atoms at rest. Vzz is the tensor's principal value of largest size. A coupling is the size of eQVzz/h, for the isotope's tabulated quadrupole moment Q (Stone, IAEA, INDC(NDS)-0833, 2021).", "The gradient at Pd is what is left of large parts that cancel. In our repeats of gradients over 0.3 × 10²¹ V/m² that passed our other checks, our DFT code's and VASP's sizes differed by over a quarter at 3 of 36 sites of Pd and 12 of 55 of Pt.", "The gradients are those of the magnetic state, whose order, uneven filling of the orbitals or slight distortion can give a site a gradient or an asymmetry that the structure's symmetry forbids. Where it makes a site's atoms differ, the largest is given. An NQR line leaves out the hyperfine field of that order, which would split it.", "The remaining notes are on the crystal's structure and ground state.", "r²SCAN puts the magnetic metals Cr, Fe and Co too low in energy beside many of their compounds, so one that has been made can seem unstable, most of all where that element is among its competing phases.", "r²SCAN can give a metal moments that are too large, or that the real one lacks, and can choose the wrong order."], "caution": "Some of these results are doubtful; see the notes after them.", "structure": {"cell": {"a": 2.842, "c": 6.482}, "sites": [["Co", "1a", 0, 0, 0], ["Pd", "1b", 0, 0, 0.5], ["Zn", "2h", 0.5, 0.5, 0.2397]], "relaxed_in": "r²SCAN", "starting_structure": "a calculated one from the Alexandria database"}, "values": {"sites": {"Co": {"Vzz_1e21_V_per_m2": -0.95, "asymmetry": 0.0, "Vzz_axis": "along c", "isotope": "59Co", "quadrupole_coupling_size_MHz": 9.62, "highest_NQR_line_MHz": 2.06}, "Pd": {"Vzz_1e21_V_per_m2": 4.05, "asymmetry": 0.0, "isotope": "105Pd", "quadrupole_coupling_size_MHz": 64.7, "highest_NQR_line_MHz": 19.4}, "Zn": {"Vzz_1e21_V_per_m2": -1.61, "asymmetry": 0.0, "isotope": "67Zn", "quadrupole_coupling_size_MHz": 4.76, "highest_NQR_line_MHz": 1.43}}}, "ground_state": {"method": "r²SCAN", "program": "our DFT code", "energy_above_hull_meV_per_atom": 78, "magnetic_order": "ferromagnetic"}, "notes_on_the_results": {"notes": ["By Löwdin's projections, Co's d orbitals hold 7.95 electrons, and dxy + dx²−y² − (dxz + dyz)/2 − dz² is −0.11, with z along the axis of Vzz. These counts move charge from anions to cations, so they compare only between sites with like neighbours, and to about 0.03 electron. A positive imbalance makes Vzz more positive, but uneven p orbitals, which aren't counted, often outweigh it.", "At Pd and Zn, a coarser mesh of k-points may change the gradient by up to a quarter, or by 0.04 × 10²¹ V/m² where it is small."]}, "run_times": {"this_property": ["Our DFT code, r²SCAN single point with electric field gradients, 2 runs (4 atoms, spin-polarised): 41 s (7,200 k-points) and 2.0 min (18,816 k-points) on 16 vCPUs (AMD EPYC).", "Our DFT code, r²SCAN single point (4 atoms, 4,624 k-points, spin-polarised): 94 s on 4 vCPUs (AMD EPYC).", "Together these used 50 vCPU-minutes."]}}